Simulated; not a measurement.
{"formula": "YVO4", "space_group": "I4_1/amd", "property": "the electronic and static permittivities, Born charges and optical vibrations at Γ", "method": {"name": "the dielectric response, starting from the crystal as relaxed in r²SCAN0", "program": "our DFT code", "run_in": "r²SCAN0", "as_run": ["Our DFT code calculated the response to a field and the vibrations at Γ by perturbation theory in r²SCAN0, for the relaxed crystal. The force constants come from a coarser k-mesh than usual, and are corrected by the change that r²SCAN shows between the two."], "by_quantity": ["birefringence: r²SCAN0, of the electrons alone, at long wavelengths; in size", "refractive index: r²SCAN0, of the electrons alone, at long wavelengths"], "in_general": "Perturbation theory gives the electronic permittivity and, except in most magnets, the Born charges. Where it can't take the ground state's functional, another stands in. Harmonic vibrations give the ions' part. Against measurements, r²SCAN's electronic permittivity was typically 5% off (HSE06's 2%), at worst 31% high or 66% low, and the top frequency 3%. Across 120 crystals, r²SCAN's static permittivity was typically 4% off below 20, and 21% above. Our DFT code gives the electrons' response and force constants. A repeat uses VASP. Our own scripts take slopes where runs give only forces or Berry phases, impose symmetry and sum rules, find the modes, and apply Gonze and Lee's formulas."}, "notes": ["Our DFT code calculated the response to a field and the vibrations at Γ by perturbation theory in r²SCAN0, for the relaxed crystal. The force constants come from a coarser k-mesh than usual, and are corrected by the change that r²SCAN shows between the two."], "values": {"electronic_permittivity": 3.61, "static_permittivity": 10.6, "refractive_index": 1.901, "birefringence": 0.164, "lowest_optical_vibration_at_Γ_in_cm⁻¹": 99, "highest_vibration_at_Γ_without_the_longitudinal_shift_in_cm⁻¹": 960, "highest_vibration_at_Γ_with_the_longitudinal_shift_in_cm⁻¹": 1014}, "structure": {"origin_choice": 2, "cell": {"a": 7.088, "c": 6.253}, "sites": [["Y", "4a", 0, 0.75, 0.125], ["V", "4b", 0, 0.25, 0.375], ["O", "16h", 0, 0.0669, 0.2023]], "relaxed_in": "r²SCAN0", "starting_structure": "a measured one from the Crystallography Open Database"}, "notes_on_the_results": {"notes": ["Electronic permittivity ε∞, with the ions held: 3.40 in the plane of a and b and 4.03 along c, with a mean of 3.61. Well below the gap and above the vibrations, the mean gives a refractive index of 1.901, and the birefringence is 0.164, with the higher index for a field along c.", "Born charges in e, as means over directions: Y +4.30, V +4.04 (principal values +3.59, +3.59 and +4.94), O −2.08 (principal values −3.93, −1.47 and −0.84).", "Static permittivity, with the ions free and the cell held: 8.77 in the plane of a and b and 14.2 along c, with a mean of 10.6. Of the 6.97 that the ions add to the mean, 2.87 comes from the vibration at 239 cm⁻¹ (kinetic energy 52% Y and 42% O), 1.88 from that at 204 cm⁻¹ (40% Y, 37% O and 23% V) and 0.94 from that at 818 cm⁻¹ (67% O and 33% V). The polar vibrations' mean frequency, weighted by what each adds and taken over inverse squares, is 254 cm⁻¹.", "Optical vibrations at Γ, without the longitudinal shift, run from 99 to 960 cm⁻¹, and number 33. The lowest one's kinetic energy is 100% O, and the highest one's 100% O. With the field that a long polar wave brings, the highest frequency in any direction is 1014 cm⁻¹, and that vibration's kinetic energy is 66% O and 34% V."]}, "run_times": {"this_calculation": ["Our DFT code, r²SCAN0 DFPT Γ-point phonons with their ground state (12 atoms, 45 k-points): 6.1 min on 16 vCPUs (AMD EPYC).", "Our DFT code, r²SCAN DFPT Γ-point phonons with their ground state, 2 runs (12 atoms): 31 s (45 k-points) and 57 s (4×4×4 k-mesh) on 16 vCPUs (AMD EPYC).", "Our DFT code, r²SCAN0 single point (12 atoms, 3×3×3 k-mesh): 18 s on 16 vCPUs (AMD EPYC).", "Our DFT code, r²SCAN0 DFPT permittivity and Born charges with their ground state (12 atoms, 3×3×3 k-mesh): 71 s on 16 vCPUs (AMD EPYC).", "Together these used 2.4 vCPU-hours."]}}